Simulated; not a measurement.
{"formula": "In4SnSe7", "space_group": "Pmn2_1", "property": "Mössbauer parameters", "of": {"nucleus": "119Sn"}, "method": {"name": "r²SCAN+rVV10", "program": "dft", "known_error": "In our tests its isomer shifts missed 27 measured ones by 0.12 mm/s on average, and its splittings were typically a quarter off, and too large for tin(II)."}, "notes": ["The parameters are for atoms at rest. Velocities are for the γ ray of 23.87 keV. The splitting has the sign of eQVzz, for the excited level's tabulated quadrupole moment Q of −132 mb (Stone, IAEA, INDC(NDS)-0833, 2021).", "The isomer shift is against CaSnO₃ or SnO₂, from the density at the nucleus by a straight line that is fitted to the measured shifts of 27 sites. How well it ranks similar crystals hasn't been tested.", "Spin–orbit coupling is left out, which can move the gradients at and beside In and Sn. In our tests it moved some heavy elements' by next to nothing, and Bi's in Bi₂Se₃ by over half.", "The remaining notes are on the crystal's structure and ground state.", "The gap in r²SCAN+rVV10 is typically 20 to 30% too narrow, by our tests."], "caution": "The crystal's structure or ground state is in some doubt; see the notes after the results.", "structure": {"cell": {"a": 16.067, "b": 6.985, "c": 6.542}, "sites": [["In", "4b", 0.1227, 0.1564, 0], ["In", "4b", 0.2462, 0.6766, 0.0014], ["Sn", "2a", 0, 0.4536, 0.5313], ["Se", "2a", 0, 0.3805, 0.106], ["Se", "4b", 0.1124, 0.1615, 0.5961], ["Se", "4b", 0.1123, 0.8178, 0.1345], ["Se", "4b", 0.2341, 0.6858, 0.5988]], "relaxed_in": "r²SCAN+rVV10", "starting_structure": "a calculated one from the Alexandria database"}, "values": {"sites": {"Sn": {"isomer_shift_mm_per_s": 3.39, "quadrupole_splitting_mm_per_s": 1.19, "Vzz_1e21_V_per_m2": -13.8, "asymmetry": 0.48, "Vzz_axis": "at 44° to its shortest bond (to Se)"}}}, "ground_state": {"method": "r²SCAN+rVV10", "program": "dft", "energy_above_hull_meV_per_atom": 32, "magnetic_order": "none"}, "notes_on_the_results": {"notes": ["By Löwdin's projections, Sn's valence shell holds 1.85 s and 1.69 p electrons, of which the p orbital along the axis of Vzz holds 0.69 electrons, and the two across it 0.50 each on average. These counts move charge from anions to cations, so they compare only between sites with like neighbours, and to about 0.03 electron. In our tests an imbalance of under 0.2 electron followed the gradient poorly. In a few test crystals an s electron was worth about +3.6 mm/s of shift, and a p electron −0.4.", "The remaining notes are on the crystal's structure and ground state.", "Another structure of this formula, one built by analogy with a form of Ga₄SnSe₇, in space group Pc, lies 10 meV per atom below the crystal."]}, "run_times": {"this_property": ["r²SCAN+rVV10 single point with electric field gradients (24 atoms, 60 k-points): 24 s on 16 vCPUs (AMD EPYC).", "r²SCAN+rVV10 single point (24 atoms, 60 k-points): 35 s on 16 vCPUs (AMD EPYC).", "Together these used 16 vCPU-minutes."]}}